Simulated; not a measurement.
{"formula": "K4Nb6O17", "space_group": "Pnma", "property": "relaxed structure and ground state", "method": {"name": "r²SCAN+rVV10", "program": "dft", "in_general": "The crystal is relaxed with density functional theory in a plane-wave PAW code, using r²SCAN+rVV10, with spin. That is r²SCAN, a meta-GGA functional, with the nonlocal rVV10 term for dispersion forces. DFT starts from a learned potential's guess (PET-MAD or PET-OMat) where that lies near the starting structure, and from the starting structure too where the guess goes far. A few collinear magnetic orders are tried wherever a moment survives, and the relaxation keeps the starting symmetry unless such an order lowers it. All this is at 0 K, for perfectly ordered crystals, without zero-point energy, spin–orbit coupling or a Hubbard U."}, "structure": {"cell": {"a": 32.726, "b": 7.813, "c": 6.469}, "sites": [["K", "4c", 0.0203, 0.25, 0.2155], ["K", "4c", 0.0849, 0.25, 0.6649], ["K", "4c", 0.2172, 0.25, 0.3576], ["K", "4c", 0.2806, 0.25, 0.8538], ["Nb", "4c", 0.4051, 0.25, 0.3623], ["Nb", "4c", 0.4523, 0.25, 0.8191], ["Nb", "8d", 0.1259, 0.0068, 0.2397], ["Nb", "8d", 0.1756, 0.0022, 0.797], ["O", "4c", 0.005, 0.25, 0.6235], ["O", "4c", 0.1198, 0.25, 0.2154], ["O", "4c", 0.1703, 0.25, 0.7799], ["O", "4c", 0.3419, 0.25, 0.2867], ["O", "4c", 0.3806, 0.25, 0.7], ["O", "4c", 0.4298, 0.25, 0.1099], ["O", "4c", 0.4553, 0.25, 0.5148], ["O", "8d", 0.0675, 0.5116, 0.3111], ["O", "8d", 0.1086, 0.5118, 0.9144], ["O", "8d", 0.1489, 0.0041, 0.501], ["O", "8d", 0.18, 0.503, 0.0961], ["O", "8d", 0.2267, 0.5244, 0.7108]], "relaxed_in": "r²SCAN+rVV10", "starting_structure": "a measured one from the Crystallography Open Database", "before_relaxation": {"space_group": "Pna2_1", "cell": {"a": 33.21, "b": 6.46, "c": 7.83}, "sites": [["K", "4a", 0.0214, 0.2052, 0], ["K", "4a", 0.0819, 0.6661, 0.0043], ["K", "4a", 0.2177, 0.3547, 0.0033], ["K", "4a", 0.2209, 0.3489, 0.5058], ["Nb", "4a", 0.0499, 0.3198, 0.4928], ["Nb", "4a", 0.0954, 0.8631, 0.4925], ["Nb", "4a", 0.1252, 0.2442, 0.7553], ["Nb", "4a", 0.1272, 0.2325, 0.2395], ["Nb", "4a", 0.1741, 0.7941, 0.2464], ["Nb", "4a", 0.1741, 0.7983, 0.7542], ["O", "4a", 0.004, 0.6252, 0.9784], ["O", "4a", 0.0426, 0.017, 0.5188], ["O", "4a", 0.0683, 0.29, 0.24], ["O", "4a", 0.068, 0.3289, 0.7314], ["O", "4a", 0.0737, 0.6126, 0.4762], ["O", "4a", 0.1026, 0.9271, 0.2657], ["O", "4a", 0.1099, 0.9082, 0.7353], ["O", "4a", 0.1169, 0.2186, 0.9975], ["O", "4a", 0.1209, 0.1888, 0.4943], ["O", "4a", 0.1445, 0.5024, 0.7411], ["O", "4a", 0.1536, 0.4838, 0.2353], ["O", "4a", 0.1561, 0.777, 0.5152], ["O", "4a", 0.1676, 0.7673, 0.0042], ["O", "4a", 0.1783, 0.0952, 0.7489], ["O", "4a", 0.1902, 0.0843, 0.2451], ["O", "4a", 0.2219, 0.7217, 0.7111], ["O", "4a", 0.2279, 0.7214, 0.268]]}}, "values": {"volume_Å3_per_atom": 15.32, "density_g_per_cm3": 3.96, "formation_energy_eV_per_atom": -2.835, "cohesive_energy_eV_per_atom": 6.27, "band_gap_eV": 3.33, "least_direct_gap_eV": 3.33, "magnetic_order": "none"}, "measured": ["The calculation began from the structure of COD 1001842 (Gasperin and Bihan, Journal of Solid State Chemistry, 1982, doi:10.1016/0022-4596(82)90251-1)."], "notes_on_the_results": {"notes": ["Relaxed K₄Nb₆O₁₇: space group Pnma, 108 atoms in the primitive cell, 15.32 Å³ per atom, 3.96 g/cm³", "The crystal began in space group Pna2_1 with 108 atoms in the primitive cell, and ended within 0.03 Å of this higher symmetry.", "Neighbours: K1 has 6 O (4 at 2.60 to 2.69 and 2 at 3.17 to 3.26 Å) [1 more O at 3.86 Å]. K2 has 9 O at 2.63 to 3.12 Å [1 more O at 3.74 Å]. K3 has 9 O at 2.72 to 3.15 Å [1 more O at 3.32 Å]. K4 has 10 O at 2.86 to 3.45 Å [1 more O at 3.64 Å]. Nb1 and Nb3 have 6 O at 1.82 to 2.33 Å [NbO₆ octahedron, uneven bonds, angles 76 to 105°]. Nb2 has 6 O (5 at 1.77 to 2.02 and 1 at 2.47 Å) [NbO₆ octahedron, uneven bonds, angles 71 to 109°]. Nb4 has 6 O at 1.77 to 2.32 Å [NbO₆ octahedron, uneven bonds, angles 73 to 104°]. O1 has 1 Nb at 1.77 Å and 2 K at 2.63 and 2.69 Å. O2 and O6 have 2 Nb at 1.82 to 2.02 Å (165 to 175° apart) and 1 K at 3.12 to 3.17 Å. O3 has 2 Nb at 1.95 Å (168° apart) and 2 K at 2.89 and 3.13 Å. O4 has 3 Nb (2 at 2.05 and 1 at 2.13 Å). O5 has 4 Nb (2 at 2.03, 1 at 2.33 and 1 at 2.47 Å, the nearest two 161° apart) and 1 K at 3.42 Å. O7 has 2 Nb at 1.92 and 1.97 Å (118° apart) and 1 K at 2.60 Å. O8 has 2 Nb at 1.97 Å (113° apart) and 2 K at 2.64 and 3.12 Å. O9 has 3 Nb (1 at 1.94, 1 at 2.18 and 1 at 2.32 Å) and 1 K at 2.72 Å. O10 has 2 Nb at 1.85 and 2.10 Å (179° apart) and 3 K (1 at 3.03, 1 at 3.09 and 1 at 3.19 Å). O11 has 2 Nb at 1.94 and 2.00 Å (113° apart) and 2 K at 2.86 and 2.87 Å. O12 has 1 Nb at 1.77 Å and 4 K at 2.72 to 3.15 Å. The shortest Nb–Nb distance is 3.29 Å, K–K 3.59 Å and K–Nb 3.60 Å.", "DFT ends in this structure both from the starting structure and from a learned potential's guess.", "Formation energy: −2.835 eV per atom, from bcc K (space group Im-3m), bcc Nb (space group Im-3m) and O₂ molecules.", "Magnetism: no moments survive from a start with parallel spins.", "Band gap (r²SCAN+rVV10): 3.33 eV, direct, at Γ. The valence bands are as high at a point near k = (0, 0, 0.17), to within 0.01 eV. Here k is in the reciprocal axes of the conventional cell."]}, "run_times": {"this_calculation": ["The learned potential PET-MAD, first guess at the structure, which DFT may not use (108 atoms): 39 s on 4 vCPUs (AMD EPYC).", "r²SCAN+rVV10 single point, 2 runs (108 atoms, 12 k-points, spin-polarised): 2.8 to 3.9 min each on 16 vCPUs (Intel Xeon).", "r²SCAN+rVV10 relaxation, 3 runs (108 atoms): from 2.2 min (24 k-points, 2 steps) to 4.0 min (9 k-points, 9 steps) on 16 vCPUs, summing to 8.5 min.", "r²SCAN+rVV10 single point with band energies, 2 runs (108 atoms, 12 k-points): 85 s (bands at 17 k-points) and 4.2 min (bands at 26 k-points) on 16 vCPUs (AMD EPYC).", "Together these used 5.6 vCPU-hours."]}}